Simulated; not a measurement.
{"formula": "U2Co3Si", "space_group": "P6_3/mmc", "property": "relaxed structure and formation energy", "method": {"name": "r²SCAN", "program": "dft", "known_error": "On compounds of Pa to Cm in our tests, with or without rVV10, it missed over 50 measured formation enthalpies by 0.07 to 0.08 eV per atom and 147 volumes by 2.2% on average."}, "notes": ["A learned potential took the relaxation's first steps, and DFT finished it. No distortion of lower symmetry was looked for, except any that an order of spins or orbitals brings, so the crystal may be unstable against one.", "The values with spin–orbit coupling rest on a further run, with no atom moved and the spins started along c. All the others leave it out. With Pa to Cm we haven't tested the coupling's effect on the formation energy, which can differ much between functionals.", "The hull is built from a list of measured and predicted phases of these elements, in the same method. Most of those were relaxed by a learned potential and then loosely by DFT, which in a few left the potential's cell as it was.", "In our tests the cohesive energies of 22 transition metals missed by 0.4 eV per atom on average, and a compound carries its elements' errors in proportion.", "In our tests the cohesive energies of Th to Cm missed by up to 1 eV per atom.", "The states at the Fermi level are averaged over about 0.1 eV.", "Our list of phases has no other structure of this formula, so none was compared.", "r²SCAN puts the magnetic metals Cr, Fe and Co too low in energy beside many of their compounds, so one that has been made can seem unstable, most of all where that element is among its competing phases. In our tests, the formation energies of CoSb, Co₂P, Zr₂Co, HfCo₂, FeGe, FeSi and Cr₃Si lay about 0.1 to 0.2 eV per atom above measured ones, but those of Pt's alloys with Cr or Fe (CrPt₃, FePt, FePt₃ and Fe₃Pt) lay about as far below.", "A partly filled 5f shell has several states in r²SCAN, and a calculation can end in one that is up to 0.1 eV per atom above the lowest, with another gap and another ranking of the magnetic orders. In our tests, r²SCAN's volumes for metals with moments on uranium ran from 4% too small to 7% too large.", "The moments on uranium are the spins alone, without the orbital moment, which opposes the spin and is usually as large or larger. The real moments on uranium, and their order, may be quite different, and in many such metals they vanish.", "Uranium has no stable isotope, so this crystal is radioactive.", "DFT can miss strong correlation in the 5f bands of uranium, so the real states at the Fermi level may be quite different.", "r²SCAN can give a metal moments that are too large, or that the real one lacks, and can choose the wrong order."], "caution": "Some of these results are doubtful; see the notes after them.", "structure": {"cell": {"a": 5.134, "c": 7.396}, "sites": [["U", "4f", "1/3", "2/3", 0.0737], ["Co", "6h", 0.8323, 0.6646, 0.25], ["Si", "2a", 0, 0, 0]], "relaxed_in": "r²SCAN", "before_relaxation": {"source": "a calculated one from the Materials Project", "space_group": "P6_3/mmc", "cell": {"a": 5.129, "c": 7.508}, "sites": [["U", "4f", "1/3", "2/3", 0.0708], ["Co", "6h", 0.8331, 0.6662, 0.25], ["Si", "2a", 0, 0, 0]]}}, "values": {"formation_energy_eV_per_atom": -0.385, "energy_above_hull_meV_per_atom": 0, "cohesive_energy_eV_per_atom": 5.35, "band_gap_eV": 0.0, "states_at_fermi_level_per_eV_per_atom": 0.83, "unenhanced_sommerfeld_coefficient_mJ_per_K2_per_mol_of_atoms": 1.96, "density_g_per_cm3": 13.39, "volume_Å3_per_atom": 14.07, "magnetic_order": "antiferromagnetic", "kind_of_order_is_decided_in_this_method": true, "net_moment_μB_per_formula_unit": 0.0, "formation_energy_with_spin_orbit_eV_per_atom": -0.424, "band_gap_with_spin_orbit_eV": 0.0, "states_at_fermi_level_with_spin_orbit_per_eV_per_atom": 0.88, "dimensions_of_bonding": 3, "is_polar": false, "nearest_neighbours_Å": {"Co–Si": 2.38, "U–U": 2.61}, "neighbours": {"U": "4 U (1 at 2.61 and 3 at 3.16 Å), 9 Co (3 at 2.81 and 6 at 2.88 Å) and 3 Si at 3.01 Å", "Co": "2 Si at 2.38 Å, 4 Co (2 at 2.55 and 2 at 2.58 Å) and 6 U (2 at 2.81 and 4 at 2.88 Å)", "Si": "6 Co at 2.38 Å and 6 U at 3.01 Å [icosahedron]"}, "shortest_distances_of_other_pairs_Å": {"Si–Si": 3.7}, "lowest_mixture_of_other_formulas": [{"formula": "U3Co6Si2", "space_group": "Im-3m", "share_of_atoms": 0.458, "formation_energy_eV_per_atom": -0.334, "structure_is_from": "Alexandria"}, {"formula": "UCo", "space_group": "I2_13", "share_of_atoms": 0.333, "formation_energy_eV_per_atom": -0.128, "structure_is_from": "the Materials Project"}, {"formula": "UCo2Si2", "space_group": "I4/mmm", "share_of_atoms": 0.208, "formation_energy_eV_per_atom": -0.619, "structure_is_from": "the Materials Project"}], "energy_above_that_mixture_meV_per_atom": -60}, "notes_on_the_results": {"notes": ["The formation energy is relative to α-U, ferromagnetic fcc Co (lower in r²SCAN than its usual form) and diamond Si.", "The relaxed crystal is itself among the listed phases, one from the Materials Project, and the Materials Project or the COD lists a sample in its space group.", "Against the structure on which the magnetic orders were first compared, the lowest one's relaxation strains the crystal by up to 1.0% and shifts atoms by up to 0.07 Å."]}, "run_times": {"relaxation_and_ground_state": ["r²SCAN single point, 6 runs (12 atoms): from 24 s (384 k-points, light settings) to 7.8 min (384 k-points, spin-polarised, light settings) on 4 vCPUs (AMD EPYC), summing to 14 min.", "r²SCAN single point, 10 runs (spin-polarised): from 29 s (12 atoms, 384 k-points, light settings) to 4.7 min (24 atoms, 350 k-points) on 16 vCPUs (AMD EPYC), summing to 20 min.", "r²SCAN relaxation, 4 runs (spin-polarised): from 80 s (12 atoms, 700 k-points, 4 steps) to 5.6 min (24 atoms, 120 k-points, 9 steps) on 16 vCPUs (AMD EPYC), summing to 12 min.", "r²SCAN single point with band energies (12 atoms, 700 k-points, bands at 129 k-points, spin-polarised): 1.7 min on 16 vCPUs (AMD EPYC).", "r²SCAN single point with density of states (12 atoms, 144 k-points, 1,152-point k-mesh for the density of states, spin-polarised): 42 s on 16 vCPUs (AMD EPYC).", "r²SCAN+SOC single point with density of states (12 atoms, 144 k-points, 1,152-point k-mesh for the density of states): 5.1 min on 16 vCPUs (AMD EPYC).", "Together these used 11 vCPU-hours."]}}